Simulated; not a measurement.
{"formula": "CaTeO4", "space_group": "P2/c", "property": "orbital make-up of the electronic states", "method": {"name": "r²SCAN, with Löwdin's projections of the states", "program": "our DFT code", "known_error": "In our tests on 61 crystals, our DFT code and VASP agreed within 0.05 eV on a centre and 1 point on a share nine times in ten, but another choice of orbitals often changes a share by 10 to 60% of itself, and typically moves a centre by 0.1 eV, or by 0.3 for an early metal's d and 0.7 for a metal's p."}, "notes": ["Our DFT code projects the states on free atoms' orbitals, made orthogonal by Löwdin's method, and our own script averages over energy, so counts and shares are approximate.", "A shell's centre is the mean energy of the middle 80% of its filled states, over all its element's atoms, and its marks are the means around their 10% and 90% points. Its count includes its share of the bonds, so a formally empty shell has one too.", "What a shell has below the lowest energy that is counted, as in the 2s bands of N, O and F, is left out, so its count can be short.", "Energies are from the valence-band top, and states are counted down to −12 eV, or −17 for Te 5s. A shell may have gaps between its marks, so its centre is a mean and needn't be a level. Weight in a distant band can pull a mark far out, and the centre too.", "The shares of the highest filled and the lowest empty state are means over any states that are degenerate with them. Those within 0.3 eV can differ, since a flatter band nearby can outweigh that state.", "The rest of the states lies in shells that aren't named, such as most elements' outer s, or in no orbital, as between the atoms. Most metals' empty p shells aren't projected on, so their neighbours' counts and shares take in part of that weight.", "The empty d shell of Ca is projected on for the shares, and not for the counts.", "The d shell of Ca is wide enough to take in part of the neighbours' states, so its weight in the filled states can be too high.", "These states are calculated without spin–orbit coupling, which would split Te 5p.", "The remaining notes are on the crystal's structure and ground state.", "The gap in r²SCAN is typically 20 to 30% too narrow, by our tests."], "values": {"filled_shells": {"Te 5s": {"electrons_per_atom": 0.7, "centre_eV": -9.42, "lower_mark_eV": -10.6, "upper_mark_eV": -7.9}, "Te 5p": {"electrons_per_atom": 1.3, "centre_eV": -5.22, "lower_mark_eV": -6.8, "upper_mark_eV": -3.2}, "O 2p": {"electrons_per_atom": 5.1, "centre_eV": -2.22, "lower_mark_eV": -5.8, "upper_mark_eV": -0.5}}, "shares_within_0.3_eV_of_the_valence_band_top_percent": {"O 2p": 97, "Ca 3d": 1, "the rest": 2}, "shares_within_0.3_eV_of_the_conduction_band_bottom_percent": {"O 2p": 40, "Te 5s": 28, "Ca 3d": 1, "Te 5p": 1, "the rest": 30}, "shares_of_the_highest_filled_state_percent": {"O 2p": 98, "the rest": 1}, "shares_of_the_lowest_empty_state_percent": {"O 2p": 36, "Te 5s": 27, "Ca 3d": 1, "Te 5p": 1, "the rest": 36}}, "structure": {"cell": {"a": 5.188, "b": 5.836, "c": 5.226, "beta": 94.05}, "sites": [["Ca", "2e", 0, 0.177, 0.25], ["Te", "2f", 0.5, 0.6588, 0.25], ["O", "4g", 0.2549, 0.1363, 0.6213], ["O", "4g", 0.3016, 0.406, 0.0548]], "relaxed_in": "r²SCAN", "starting_structure": "a guess, made by putting other elements into another crystal's structure, and relaxing or resizing it with learned potentials"}, "ground_state": {"method": "r²SCAN", "program": "our DFT code", "energy_above_hull_meV_per_atom": 30, "magnetic_order": "none"}, "notes_on_the_results": {"notes": ["The remaining notes are on the crystal's structure and ground state.", "The crystal lies 30 meV per atom above another structure of this formula, one from the Materials Project in space group Pbcn."]}, "run_times": {"this_property": ["Our DFT code, r²SCAN single point with density of states, 2 runs (12 atoms, 5×5×5 k-mesh, 1,210-point k-mesh for the density of states): 19 s each on 16 vCPUs (AMD EPYC).", "Of these, the runs added for the analysis of the shells (methods run: r²SCAN) used 5.1 vCPU-minutes.", "Of these, the runs added for the analysis of the band edges (methods run: r²SCAN) used 5.1 vCPU-minutes.", "A calculation may also rest on runs that weren't added for it."]}}